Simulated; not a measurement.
{"formula": "La10Ge3Bi3", "space_group": "P-62m", "property": "Bader charges", "method": {"name": "r²SCAN, with Bader's analysis of the density", "program": "our DFT code", "known_error": "In our tests on over 100 crystals, our DFT code's and VASP's mean charges of an element differed by 0.01 e in the median, and by about 0.3 e at most, in perchlorates, where our DFT code's match a calculation with all the electrons."}, "notes": ["Sites are numbered by element in the order of the structure's list, and are given only where an element's atoms differ by 0.05 e or more.", "A Bader charge is not an oxidation state: in a salt it's usually smaller, and in an alloy it also counts how the atoms share the space.", "Our own script averages the atoms' charges, and gives any maximum of the density on a bond between two like atoms of a non-metal or metalloid to those atoms.", "Electrons between the atoms, as in an electride, count as an atom's unless the density has a maximum there.", "The values leave out spin–orbit coupling.", "The remaining notes are on the crystal's structure and ground state.", "r²SCAN can give a metal moments that are too large, or that the real one lacks, and can choose the wrong order."], "structure": {"cell": {"a": 9.438, "c": 6.796}, "sites": [["La", "3f", 0.2519, 0, 0], ["La", "3g", 0.7473, 0, 0.5], ["La", "4h", "1/3", "2/3", 0.2343], ["Ge", "3f", 0.6183, 0, 0], ["Bi", "3g", 0.3893, 0, 0.5]], "relaxed_in": "r²SCAN", "starting_structure": "a calculated one from the Alexandria database"}, "values": {"mean_charges_e": {"La": 1.13, "Ge": -1.91, "Bi": -1.7}, "charges_of_unlike_sites_e": {"La1": 1.19, "La2": 1.12, "La3": 1.09}, "mean_basin_volumes_Å3": {"La": 28.2, "Ge": 37.0, "Bi": 41.5}, "electrons_outside_the_atoms_per_formula_unit": 0.43}, "ground_state": {"method": "r²SCAN", "program": "our DFT code", "energy_above_hull_meV_per_atom": 72, "magnetic_order": "ferromagnetic"}, "notes_on_the_results": {"notes": ["The density has maxima away from the nuclei, whose 0.43 electrons per formula unit belong to no atom."]}, "run_times": {"this_property": ["Our DFT code, r²SCAN single point with Bader charges (16 atoms, 216 k-points, spin-polarised): 5.0 min on 16 vCPUs (Intel Xeon)."]}}